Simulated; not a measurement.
{"formula": "Sc3Fe2Si3", "space_group": "Cmcm", "property": "pair of antisites", "of": {"defect": "Fe and Si on each other's sites", "charge": 0}, "method": {"name": "r²SCAN supercell, relaxed in a fixed cell", "program": "dft", "known_error": "It wasn't checked against measurement; in our tests larger cells changed it by up to 0.52 eV, and may change it by more where the two atoms aren't neighbours or leave their sites."}, "notes": ["Two nearby atoms of unlike elements, from among Fe, Sc and Si, were exchanged in an antiferromagnetic supercell of 80 atoms that repeats every 9.9 Å, and all atoms were relaxed in the fixed cell.", "An element's sites are numbered in the order in which the structure lists them.", "The remaining notes are on the crystal's structure and ground state.", "r²SCAN puts the magnetic metals Cr, Fe and Co too low in energy beside many of their compounds, so one that has been made can seem unstable, most of all where that element is among its competing phases.", "r²SCAN can give a metal moments that are too large, or that the real one lacks, and can choose the wrong order."], "values": {"energy_to_exchange_two_nearby_atoms_eV": 2.06}, "structure": {"cell": {"a": 3.964, "b": 9.935, "c": 13.013}, "sites": [["Sc", "4c", 0, 0.1347, 0.25], ["Sc", "8f", 0, 0.417, 0.1129], ["Fe", "8f", 0, 0.2849, 0.583], ["Si", "4c", 0, 0.8297, 0.25], ["Si", "8f", 0, 0.1137, 0.0403]], "relaxed_in": "r²SCAN", "starting_structure": "a calculated one from the Materials Project"}, "ground_state": {"method": "r²SCAN", "program": "dft", "energy_above_hull_meV_per_atom": 4, "magnetic_order": "antiferromagnetic"}, "notes_on_the_results": {"notes": ["The cheapest pair that stays exchanged is Fe–Si2 (2.34 Å), whose exchange takes 2.06 eV.", "The mean distance to the atoms that were nearest to each site goes from 2.34 to 2.42 Å with Si on Fe's site (3 Si and 1 Fe) and from 2.35 to 2.37 Å with Fe on Si2's site (2 Si and 2 Fe).", "The exchanged atoms' moments: Fe +2.4 μB, against −1.8 on its own site. Each is counted in a sphere whose size follows the atom's shortest bond, so part of a change can come from that. It has a net moment of 4.43 μB.", "A learned potential (PET-OMat) gave DFT its first guesses, and found no other low minimum by pushing the atoms around this pair, leaving aside any in which it goes back. Also relaxed: Fe–Si2 (2.29 Å), 0.03 eV higher; Fe–Si1 (2.45 Å), 0.71 eV higher. Part of that comparison is only on the relaxation's coarser k-points. Sc1–Si1 (2.77 Å) doesn't count, since on relaxing one of the two atoms goes back to its own site. Further pairs were relaxed only with that potential, which puts Fe–Sc2 (2.85 Å), Fe–Sc1 (3.05 Å), Fe–Sc2 (2.87 Å) and 7 more higher, though it can misrank them."]}, "run_times": {"this_property": ["The learned potential PET-OMat, relaxations of a supercell with an antisite pair (80 atoms, 14 defect positions): 42 s on 16 vCPUs (Intel Xeon).", "r²SCAN relaxation in a fixed cell, 7 runs (80 atoms, 18 k-points, spin-polarised): from 2.3 min (4 steps) to 8.1 min (14 steps) on 16 vCPUs (AMD EPYC), summing to 27 min.", "r²SCAN single point, 8 runs (spin-polarised): from 74 s (16 atoms, 720 k-points) to 13 min (80 atoms, 144 k-points) on 16 vCPUs (AMD EPYC), summing to 45 min.", "r²SCAN single point (16 atoms, 90 k-points, spin-polarised): 50 s on 4 vCPUs (AMD EPYC).", "Together these used 20 vCPU-hours.", "Its runs, timed or not, include those on the perfect crystal."]}}